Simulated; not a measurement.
{"formula": "Ca3Rh2P3", "space_group": "Cmcm", "property": "orbital make-up of the electronic states", "method": {"name": "r²SCAN, with Löwdin's projections of the states", "program": "our DFT code", "known_error": "In our tests on 61 crystals, our DFT code and VASP agreed within 0.05 eV on a centre and 1 point on a share nine times in ten, but another choice of orbitals often changes a share by 10 to 60% of itself, and typically moves a centre by 0.1 eV, or by 0.3 for an early metal's d and 0.7 for a metal's p."}, "notes": ["Our DFT code projects the states on free atoms' orbitals, made orthogonal by Löwdin's method, and our own script averages over energy, so counts and shares are approximate.", "A shell's centre is the mean energy of the middle 80% of its filled states, over all its element's atoms, and its marks are the means around their 10% and 90% points. Its count includes its share of the bonds, so a formally empty shell has one too.", "Energies are from the Fermi level, and states are counted down to −12 eV, or −17 for P 3p. A shell may have gaps between its marks, so its centre is a mean and needn't be a level. Weight in a distant band can pull a mark far out, and the centre too.", "Densities of states are of both spins, and are converged to about 5%, except beside narrow peaks and in dips. Those at the Fermi level are averaged over about 0.1 eV, so beside a steep edge they take in its tail.", "The rest of the states lies in shells that aren't named, such as most elements' outer s, or in no orbital, as between the atoms. Most metals' empty p shells aren't projected on, so their neighbours' counts and shares take in part of that weight.", "The empty d shell of Ca is projected on for the shares, and not for the counts.", "The d shell of Ca is wide enough to take in part of the neighbours' states, so its weight at the Fermi level can be too high."], "values": {"filled_shells": {"Rh 4d": {"electrons_per_atom": 8.5, "centre_eV": -3.13, "lower_mark_eV": -5.5, "upper_mark_eV": -1.1}, "P 3p": {"electrons_per_atom": 4.2, "centre_eV": -3.61, "lower_mark_eV": -5.8, "upper_mark_eV": -1.0}}, "states_at_the_fermi_level_per_eV_per_atom": 0.35, "mean_states_per_eV_per_atom_in_ranges_from_the_fermi_level": {"−1.5 to 0 eV": 0.47, "−0.3 to 0 eV": 0.29, "0 to 0.3 eV": 0.4, "0 to 1.5 eV": 0.48}, "shares_at_the_fermi_level_percent": {"Rh 4d": 41, "P 3p": 30, "Ca 3d": 20, "the rest": 9}, "states_at_the_fermi_level_per_eV_per_atom_of_its_element": {"Ca 3d": 0.18, "Rh 4d": 0.57, "P 3p": 0.28}}, "structure": {"cell": {"a": 4.092, "b": 10.847, "c": 13.821}, "sites": [["Ca", "4c", 0, 0.1594, 0.25], ["Ca", "8f", 0, 0.429, 0.113], ["Rh", "8f", 0, 0.2768, 0.5699], ["P", "4c", 0, 0.8453, 0.25], ["P", "8f", 0, 0.1231, 0.048]], "relaxed_in": "r²SCAN", "starting_structure": "a calculated one from the Alexandria database"}, "ground_state": {"method": "r²SCAN", "program": "our DFT code", "energy_above_hull_meV_per_atom": 95, "magnetic_order": "none"}, "notes_on_the_results": {"notes": ["Within 1.5 eV of the Fermi level the density of states, per eV and atom and averaged over about 0.1 eV, is highest (0.75) at the lower end of that range. Within 1.5 eV of the Fermi level it is lowest (0.28) at −0.15 eV."]}, "run_times": {"this_property": ["Our DFT code, r²SCAN single point with density of states, 2 runs (16 atoms, 243 k-points, 1,445-point k-mesh for the density of states): 38 s to 1.7 min each on 16 vCPUs.", "Of these, the runs added for the analysis of the shells (methods run: r²SCAN) used 10 vCPU-minutes.", "Of these, the runs added for the analysis of the Fermi level (methods run: r²SCAN) used 27 vCPU-minutes.", "A calculation may also rest on runs that weren't added for it."]}}